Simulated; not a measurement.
{"material": "amorphous Co₆₇B₃₃", "nominal_atomic_percent": {"B": 33.0, "Co": 67.0}, "how_its_cells_were_made": "The learned potential PET-OMat-S 1.0 cooled 4 melts of about 100 atoms (starting temperature 2400 to 2600 K) at 67 to 71 K/ps, with its pressure corrected to DFT's, to 45% of their starting temperature, and then to 300 K in a few ps. VASP, in r²SCAN at one k-point, with collinear spin from a ferromagnetic start, then relaxed each glass's atoms and volume at 0 K. So fast a quench leaves more disorder than a real glass has, and the composition may really crystallise or unmix.", "cell": "Number 2 of 4. One cell's values scatter about the glass's.", "atoms_in_the_cell": {"B": 33, "Co": 67}, "structure": {"method": "A learned potential's quench, relaxed in r²SCAN by VASP.", "cubic_cell_side_angstrom": 9.64, "positions_angstrom": {"B": [[5.24, 6.32, 2.9], [3.41, 6.85, 7.62], [4.69, 7.07, 8.92], [7.62, 4.47, 5.26], [2.85, 4.41, 8.91], [4.96, 5.86, 6.05], [3.76, 1.0, 8.63], [1.8, 3.36, 1.46], [9.05, 6.27, 9.49], [8.91, 4.58, 8.73], [3.05, 8.21, 3.96], [6.88, 5.67, 2.45], [1.44, 5.55, 2.45], [3.9, 7.85, 0.74], [4.55, 3.73, 9.59], [5.91, 9.31, 4.0], [2.45, 1.98, 7.76], [4.12, 4.27, 6.31], [0.34, 0.36, 3.43], [7.75, 4.65, 7.36], [1.8, 9.36, 7.03], [6.41, 3.14, 4.65], [5.11, 0.6, 2.0], [9.46, 0.76, 5.17], [2.09, 8.39, 0.36], [4.84, 9.16, 5.76], [6.93, 8.61, 7.98], [4.22, 4.7, 3.09], [8.04, 7.64, 7.01], [9.08, 4.03, 4.36], [6.45, 2.11, 7.69], [1.0, 6.64, 6.01], [2.78, 1.89, 4.3]], "Co": [[0.11, 8.56, 6.17], [1.14, 3.4, 8.19], [3.31, 4.58, 1.26], [8.16, 2.41, 5.39], [7.55, 3.85, 3.19], [1.67, 1.57, 2.35], [3.45, 8.7, 8.42], [2.8, 6.43, 9.49], [5.18, 7.57, 7.1], [2.86, 2.48, 0.05], [0.91, 4.9, 0.36], [5.44, 6.2, 0.9], [5.66, 3.94, 1.75], [3.37, 5.49, 4.84], [0.73, 1.43, 6.78], [8.99, 5.95, 2.84], [5.43, 1.74, 0.23], [8.42, 2.66, 8.02], [3.99, 2.33, 2.24], [1.76, 0.12, 4.74], [0.7, 7.16, 1.16], [9.23, 6.17, 7.48], [4.79, 7.46, 4.61], [4.05, 0.37, 3.87], [1.47, 0.48, 9.0], [6.81, 8.5, 5.74], [1.09, 5.04, 4.63], [0.77, 2.42, 4.48], [9.49, 0.02, 1.1], [7.59, 0.69, 9.18], [0.2, 2.35, 0.44], [1.31, 7.22, 4.02], [2.74, 7.87, 6.03], [6.91, 6.07, 6.27], [2.19, 5.4, 7.09], [6.14, 3.76, 6.49], [4.42, 3.06, 4.65], [2.4, 3.21, 6.03], [7.74, 7.37, 1.17], [6.98, 7.45, 3.52], [5.76, 8.66, 0.05], [6.5, 3.9, 8.93], [7.56, 2.52, 0.99], [3.21, 6.62, 2.51], [5.47, 0.37, 7.67], [3.49, 0.26, 0.92], [7.99, 4.85, 0.93], [7.89, 0.15, 4.2], [5.96, 1.29, 5.53], [3.42, 0.87, 6.34], [4.95, 8.3, 2.35], [8.83, 8.3, 8.83], [4.41, 2.73, 7.74], [6.97, 6.51, 8.66], [5.81, 5.12, 4.3], [8.74, 1.76, 2.75], [1.31, 7.67, 8.14], [0.19, 3.83, 2.47], [4.59, 5.23, 8.05], [9.59, 4.11, 6.38], [2.47, 3.77, 3.36], [8.77, 6.59, 5.09], [7.1, 9.6, 1.88], [8.0, 0.53, 6.88], [1.94, 8.87, 2.4], [6.21, 1.79, 3.14], [9.15, 8.27, 2.94]]}}, "density": {"method": "The volume that VASP's r²SCAN gave after the learned potential's quench.", "known_error": "Against 31 measured amorphous metals it was 3% high on average, and its root-mean-square error in a change was 9%.", "g_per_cm3": 7.98}}